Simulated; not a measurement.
{"formula": "Y3Cu4Ge4", "space_group": "Immm", "property": "dilute substitutional solute", "of": {"solute": "P"}, "method": {"name": "r²SCAN supercell, relaxed in a fixed cell and corrected for its strain", "program": "dft", "known_error": "In pure non-magnetic metals, plain r²SCAN missed 22 measured heats of solution by 0.13 eV on average and up to 0.5, 32 changes of volume by 0.6 Å³ and up to 3.8, with transition metals' the worst, and 18 bindings with a vacancy by 0.07 eV and up to 0.2, and all three heats at saturation were 0.3 to 0.7 eV too high; no compound was checked."}, "notes": ["One atom of P took the place of one of Ge or Cu or Y in a supercell of 55 atoms that repeats every 9.9 Å, and the atoms were relaxed in the fixed cell. Each of five unlike sites was calculated.", "An element's sites are numbered in the order in which the structure lists them."], "values": {"replaces": "Ge", "site": ["Ge", "4h", 0, 0.1907, 0.5], "heat_of_solution_from_its_element_eV": -1.46, "chemical_potential_of_the_replaced_atom_for_that_heat_from_its_element_eV": -0.69, "heat_of_solution_at_saturation_eV": 0.56, "change_of_volume_Å3_per_solute_atom": -4.7}, "structure": {"cell": {"a": 4.184, "b": 6.628, "c": 13.88}, "sites": [["Y", "2a", 0, 0, 0], ["Y", "4j", 0.5, 0, 0.3693], ["Cu", "8l", 0, 0.3119, 0.3314], ["Ge", "4h", 0, 0.1907, 0.5], ["Ge", "4i", 0, 0, 0.2169]], "relaxed_in": "r²SCAN", "starting_structure": "a calculated one from the Materials Project"}, "ground_state": {"method": "r²SCAN", "program": "dft", "energy_above_hull_meV_per_atom": 0, "magnetic_order": "none"}, "notes_on_the_results": {"notes": ["Its heat of solution on Ge1 is −1.46 eV, counted from black P (space group Cmce; measured enthalpies usually start from red P or else from white P, which lies higher), so dissolving it gives off heat. That is for the growth of the host that favours the solute most, with a chemical potential, counted from the element at 0 K, of −0.69 eV for Ge, in equilibrium with elemental Cu and solid YCuGe (structure by analogy). The heat would be −1.26 eV on Ge2, 0.86 eV on Cu, 2.33 eV on Y2 and 2.42 eV on Y1, in the growth that favours each. So those differences needn't be site preferences. The P prefers the site of Ge1 to that of Cu by 2.65 eV where the host is grown poorest in Ge, the site of Ge1 to that of Cu by 1.65 eV where it is poorest in Cu, and the site of Ge1 to that of Cu by 1.61 eV where it is poorest in Y. At saturation the heat on Ge1 is 0.56 eV, with chemical potentials, counted from the elements at 0 K, of −1.68 eV for P and −0.34 eV for Ge, in equilibrium with elemental Cu, solid YCu₂Ge₂ from the Materials Project and solid YP from the Materials Project. The higher the heat at saturation, the less dissolves.", "With the P on Ge1, relaxing moves the nearest atoms: 2 Cu by 0.08 Å inwards; 1 Ge by 0.01 Å inwards; 2 Y by 0.03 Å inwards. The P stays on the site, and as nearest neighbours has 2 Cu at 2.40 Å, 1 Ge at 2.51 Å and 2 Y at 2.90 Å. By the cell's stress and the host's bulk modulus, each atom of P would shrink the crystal by 4.7 Å³, or 27% of a mean atom's volume. This state has no moments, and no run started with one on the solute.", "On Ge2 the P would change the volume by −3.9 Å³, and has 6 Cu at 2.48 to 2.57 Å and 3 Y at 2.96 Å. On Cu it would change the volume by +6.5 Å³, ends 0.58 Å off the site, and has 3 Ge at 2.33 to 2.72 Å and 1 Cu at 2.35 Å. On Y2 it would change the volume by −0.6 Å³, ends 0.95 Å off the site, and has 2 Cu at 2.37 Å and 3 Ge at 2.52 to 2.56 Å. On Y1 it would change the volume by −0.3 Å³, ends 1.01 Å off the site, and has 3 Ge at 2.45 to 2.54 Å, 2 Cu at 2.83 to 2.89 Å and 1 Y at 2.85 Å.", "No site between the atoms was calculated. Each cell was relaxed again after the P had been pushed 0.3 Å off its place, so that no symmetry could hold it. That lowered the cell's energy by 0.30 eV for the lone P on Y2 and 0.85 eV for the lone P on Y1, and the results above are for those forms. A lower form may still have been missed. Zero-point motion and the entropy of vibrations are left out."]}, "run_times": {"this_property": ["Choice of a supercell: 3 s on 16 vCPUs (AMD EPYC).", "r²SCAN single point, 17 runs: from 40 s (55 atoms, 18 k-points, spin-polarised) to 4.9 min (55 atoms, 144 k-points) on 16 vCPUs, summing to 35 min.", "r²SCAN relaxation in a fixed cell, 17 runs (55 atoms, 18 k-points): from 24 s (4 steps) to 5.0 min (8 steps) on 16 vCPUs, summing to 23 min.", "Together these used 16 vCPU-hours.", "Its runs, timed or not, include those on the perfect crystal, but not any shared ones behind its elements' energies and its competing phases."]}}